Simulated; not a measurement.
{"formula": "Ce15B8N25", "space_group": "R-3c", "property": "a calculation that gave no result", "of": "relaxed structure and ground state", "method": {"name": "vdW-DF-cx", "program": "VASP 6.6.1", "in_general": "The crystal is relaxed with density functional theory in VASP, a plane-wave PAW code, using vdW-DF-cx, a nonlocal van der Waals functional, with spin. DFT starts from a learned potential's guess (PET-MAD or PET-OMat) where that lies near the starting structure, and from the starting structure too where the guess goes far. A few collinear magnetic orders are tried wherever a moment survives, and the relaxation keeps the starting symmetry unless such an order lowers it. All this is at 0 K, for perfectly ordered crystals, without zero-point energy, spin–orbit coupling or a Hubbard U. VASP gives the energies, forces and stresses, and our own optimiser moves the atoms and the cell, with the stress corrected for the finite cutoff."}, "notes": ["Its times may leave out other runs that it had begun."], "structure": {"relaxed_in": null, "starting_structure": "a measured one from the Crystallography Open Database", "before_relaxation": {"space_group": "R-3c", "cell": {"a": 14.5, "c": 21.155}, "sites": [["Ce", "18e", 0.1494, 0, 0.25], ["Ce", "36f", 0.0018, 0.2597, 0.8373], ["Ce", "36f", 0.0161, 0.158, 0.0719], ["B", "12c", 0, 0, 0.165], ["B", "36f", 0.029, 0.469, 0.626], ["N", "6b", 0, 0, 0], ["N", "36f", 0.003, 0.207, 0.957], ["N", "36f", 0.0077, 0.4833, 0.4203], ["N", "36f", 0.0147, 0.1063, 0.8333], ["N", "36f", 0.044, 0.453, 0.821]]}}, "notes_on_the_results": {"notes": ["It was stopped before it finished."]}, "run_times": {"this_calculation": ["The learned potential PET-MAD, first guess at the structure, which DFT may not use (96 atoms): 20 s on 4 vCPUs (AMD EPYC).", "VASP, vdW-DF-cx single point (96 atoms, 4 k-points, spin-polarised, light settings): 2.7 h on 32 vCPUs (AMD EPYC).", "The learned potential PET-OMat, finite-difference Hessian to precondition DFT's relaxation (96 atoms): 21 s on 4 vCPUs (Intel Xeon).", "VASP, vdW-DF-cx relaxation, unfinished (96 atoms, 3×3×3 k-mesh, spin-polarised): 5.0 h on 32 vCPUs (Intel Xeon).", "Together these used 246 vCPU-hours."]}}